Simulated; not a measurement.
{"formula": "Cu5As", "space_group": "P-62m", "property": "electric field gradients and quadrupole couplings", "method": {"name": "r²SCAN", "program": "dft", "known_error": "In our tests on 74 crystals, 83 quadrupole couplings of various elements lay typically 10% from the measured ones, and within 25% four times in five, though small ones can be far off."}, "notes": ["The gradients are for atoms at rest. Vzz is the tensor's principal value of largest size. A coupling is the size of eQVzz/h, for the isotope's tabulated quadrupole moment Q (Stone, IAEA, INDC(NDS)-0833, 2021). A site's number counts its element's sites in the structure's order."], "caution": "Some of these results are doubtful; see the notes after them.", "structure": {"cell": {"a": 4.532, "c": 4.143}, "sites": [["Cu", "2c", "1/3", "2/3", 0], ["Cu", "3g", 0.3372, 0, 0.5], ["As", "1a", 0, 0, 0]], "relaxed_in": "r²SCAN", "starting_structure": "a calculated one from the Alexandria database"}, "values": {"sites": {"Cu1": {"Vzz_1e21_V_per_m2": -2.02, "asymmetry": 0.0, "Vzz_axis": "along c", "isotope": "63Cu", "quadrupole_coupling_size_MHz": 10.7, "highest_NQR_line_MHz": 5.37}, "Cu2": {"Vzz_1e21_V_per_m2": -2.18, "asymmetry": 0.69, "Vzz_axis": "at right angles to c (towards a neighbouring Cu)", "isotope": "63Cu", "quadrupole_coupling_size_MHz": 11.6, "highest_NQR_line_MHz": 6.23}, "As": {"Vzz_1e21_V_per_m2": -4.74, "asymmetry": 0.0, "isotope": "75As", "quadrupole_coupling_size_MHz": 35.6, "highest_NQR_line_MHz": 17.8}}}, "ground_state": {"method": "r²SCAN", "program": "dft", "energy_above_hull_meV_per_atom": 47, "magnetic_order": "none"}, "notes_on_the_results": {"notes": ["By Löwdin's projections, Cu1's d orbitals hold 9.78 electrons, and dxy + dx²−y² − (dxz + dyz)/2 − dz² is −0.01, with z along the axis of Vzz; Cu2's d orbitals hold 9.79 electrons, and dxy + dx²−y² − (dxz + dyz)/2 − dz² is −0.02, with z along the axis of Vzz. These counts move charge from anions to cations, so they compare only between sites with like neighbours, and to about 0.03 electron. A positive imbalance makes Vzz more positive, but uneven p orbitals, which aren't counted, often outweigh it.", "At As, a coarser mesh of k-points may change the gradient by up to a quarter, or by 0.04 × 10²¹ V/m² where it is small.", "The remaining notes are on the crystal's structure and ground state.", "Another structure of this formula, one from Alexandria in space group Cmmm, lies 13 meV per atom below the crystal."]}, "run_times": {"this_property": ["r²SCAN single point with electric field gradients, 2 runs (6 atoms): 40 s (2,940 k-points) and 90 s (6,480 k-points) on 4 vCPUs (Intel Xeon).", "r²SCAN single point (6 atoms, 1,452 k-points): 35 s on 4 vCPUs (Intel Xeon).", "Together these used 11 vCPU-minutes."]}}